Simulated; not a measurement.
{"material": "MoIr₃ on Ga₂AsP(001)", "family": "metallic compounds on III–V and II–VI semiconductors", "design": {"semiconductor": "Ga2AsP", "face": "(001)", "contact": "MoIr3"}, "name": "MoIr₃ on Ga₂AsP(001)", "semiconductor": "Ga2AsP", "semiconductor_face": "(001)", "contact": "MoIr3", "contact_structure": "relaxed from COD 1523680", "contact_space_group": "P6_3/mmc", "spin": "none, so any magnetic order is left out", "terminating_element": null, "segregated_element": null, "method": "Periodic cells of alternating semiconductor and contact, each with two interfaces and its own orientation of the contact, which takes the strain. The learned potential PET-MAD chose each cell's endings and arrangement. Our DFT code then relaxed all but the semiconductor's middle in r²SCAN (PAW, 480 eV). A barrier joins r²SCAN's Fermi level to the bulk's HSE06 band edges through the electrostatic potential in that middle, with spin–orbit coupling in the valence edge. It and the interface energy are means of the cell's two interfaces. The interface energy is against the bulk semiconductor and the strained contact, whose strain energy is the learned potential's, at the chemical potentials given, which are in the middle of any range that is left free, and against the pure element for any added atoms. That with no reservoir has each cell at the potentials that favour it least, of those that the two crystals allow with the difference between the two mixed elements held as given. A relaxation has settled once its forces are under 0.12 eV/Å and the next step promises under 0.03 eV, or once they are under 0.35 eV/Å and two steps have gained under 0.03 eV.", "check_against_measurements": {"summary": "This method failed its comparison with measurements on such contacts. Against 47 published barriers of cleanly laid contacts on III–V crystals, nearly all pure metals and two on an antimony-covered face, it was 0.30 eV off (root mean square), and 0.19 eV too low on average. The difference between two contacts on one crystal was 0.22 eV off, which is worse than the 0.17 eV of predicting none, though the difference between two semiconductors under one metal did beat that. These compounds, the ordered alloys and interface energies are unchecked. So these values are this method's, and aren't known to be a real contact's.", "properties": {}}, "notes": ["arsenic's chemical potential is against its layers as r²SCAN relaxed them, which lie much further apart than in grey arsenic", "every interface is clean and at 0 K; the search lets the outer 3 to 4 Å of each crystal mix, which for a reactive metal can take up most or all of the contact, as that may be only 11 Å thick", "the search is short and can miss the lowest arrangement, and the barriers have no image lowering or band bending", "the k-mesh is shifted to leave out the zone's centre, so states at a band's very edge aren't sampled; a negative barrier means that the Fermi level lies in the band, and its size is rough", "VASP supplied the band edges' small steps from the k-mesh to the true extrema, and the spin–orbit shift", "the two mixed elements' chemical potentials differ as the energies of formation of GaAs and GaP do, or as nearly as the contact allows", "Ga₂AsP is an ordered crystal, which stands for the alloy with equal parts"], "caution": "Some of these results are doubtful; see the notes after them.", "electron_barrier_eV": 0.91, "hole_barrier_eV": 0.89, "hse06_band_gap_eV": 1.81, "interface_energy_J_per_m2": 1.47, "interface_energy_with_no_reservoir_J_per_m2": 1.72, "values_are": "means over the cells", "cells_without_a_result": 0, "barrier_standard_error_eV": 0.1, "barrier_standard_error_is": "from the 0.14 eV by which such a contact's cells usually scatter", "chemical_potentials_against_the_elements_eV": {"Ga": -0.44, "As": -0.44, "P": -0.59, "Mo": -0.72, "Ir": -0.24}, "cells": [{"contact_face": "(10-11)", "contact_strains_percent": [1.0, 0.1], "area_angstrom2": 108.1, "formula": "As28Ga63Ir68Mo19P34", "electron_barrier_eV": 0.88, "hole_barrier_eV": 0.93, "interface_energy_J_per_m2": 1.43, "depth_of_the_deepest_atom_whose_bonding_differs_from_the_bulks_angstrom": 4.2, "k_mesh": [6, 2, 1], "largest_force_eV_per_angstrom": 0.075, "relaxation_settled": true, "thickest_mixed_layer_angstrom": 0.7, "contact_atoms": 87, "contact_atoms_over_3.6_angstrom_from_the_semiconductors": 43, "structure_from_the_learned_potential": {"lattice_angstrom": [[3.93, 3.931, 0.0], [-15.722, 11.792, 0.0], [-2.139, 3.78, 36.408]], "species": ["Ir", "Ir", "Ir", "Ir", "Ir", "Ir", "Ir", "Ir", "Mo", "Ir", "Mo", "Mo", "Mo", "Ir", "Ir", "Ir", "Mo", "Mo", "Ir", "Ir", "Ir", "Ir", "Ir", "Ir", "Ir", "Ir", "Ir", "Ir", "Ir", "Ir", "P", "P", "Ga", "P", "P", "P", "P", "Ga", "Ga", "Ga", "Ga", "Ga", "Ga", "Ga", "As", "As", "As", "As", "As", "As", "As", "Ga", "Ga", "Ga", "Ga", "Ga", "Ga", "Ga", "P", "P", "P", "P", "P", "P", "P", "Ga", "Ga", "Ga", "Ga", "Ga", "Ga", "Ga", "As", "As", "As", "As", "As", "As", "As", "Ga", "Ga", "Ga", "Ga", "Ga", "Ga", "Ga", "P", "P", "P", "P", "P", "P", "P", "Ga", "Ga", "Ga", "Ga", "Ga", "Ga", "Ga", "As", "As", "As", "As", "As", "As", "As", "Ga", "Ga", "Ga", "Ga", "Ga", "Ga", "Ga", "P", "P", "P", "P", "P", "P", "P", "Ga", "Ga", "Ga", "Ga", "Ga", "Ga", "Ga", "As", "As", "As", "As", "As", "As", "As", "Ga", "Ga", "Ga", "Ga", "Ga", "Ga", "Ga", "P", "P", "P", "P", "P", "P", "Ga", "Ir", "Ga", "Ga", "Ga", "Ir", "Ga", "Mo", "P", "Ga", "Ir", "Ir", "Ir", "Ir", "Ir", "Ir", "Ir", "Ir", "Ir", "Ir", "Ir", "Ir", "Mo", "Mo", "Mo", "Ir", "Ir", "Ir", "Mo", "Mo", "Ir", "Mo", "Ir", "Ir", "Ir", "Ir", "Ir", "Ir", "Ir", "Ir", "Ir", "Ir", "Ir", "Ir", "Ir", "Ir", "Mo", "Mo", "Mo", "Ir", "Ir", "Ir", "Ir", "Ir", "Ir", "Mo", "Mo", "Mo", "Ir", "Ir", "Ir", "Ir", "Ir", "Ir"], "cartesian_positions_angstrom": [[-1.805, 1.898, -16.928], [-4.416, 8.395, -16.943], [-6.355, 6.44, -16.934], [0.165, 3.856, -16.897], [-10.961, 11.033, -16.833], [-8.98, 12.99, -16.78], [-13.437, 11.519, -15.774], [-0.29, 6.286, -15.812], [-11.433, 13.502, -15.762], [-6.855, 8.835, -15.747], [-2.274, 4.322, -15.807], [-8.768, 6.893, -15.766], [-2.162, 8.129, -15.445], [2.36, 3.68, -15.335], [-4.154, 6.178, -15.37], [-10.694, 8.799, -15.256], [0.431, 1.644, -15.256], [-8.661, 10.713, -15.163], [-4.547, 8.601, -14.281], [-2.047, 2.158, -14.22], [-6.562, 6.579, -14.229], [-11.194, 11.276, -14.157], [-0.034, 4.156, -14.136], [-9.27, 13.3, -14.023], [-13.123, 13.285, -13.743], [-1.994, 5.998, -13.737], [-4.021, 4.025, -13.694], [-6.46, 10.445, -13.611], [-11.238, 15.28, -13.6], [-8.436, 8.475, -13.492], [-2.375, 8.364, -12.993], [2.091, 3.631, -12.954], [-10.801, 8.926, -12.756], [-1.849, 3.88, -12.678], [-6.159, 8.264, -12.62], [-13.094, 11.316, -12.577], [-10.001, 11.945, -12.302], [-8.185, 10.594, -11.848], [0.154, 3.921, -11.324], [-4.076, 7.939, -11.293], [-11.723, 15.646, -11.214], [-3.952, 3.938, -11.241], [-8.129, 7.822, -11.1], [-11.722, 11.784, -10.687], [-11.698, 9.544, -9.842], [0.058, 1.952, -9.844], [-3.957, 5.934, -9.859], [0.026, 5.882, -9.843], [-3.981, 9.793, -9.748], [-7.919, 9.757, -9.609], [-11.8, 13.864, -9.563], [-1.968, 5.901, -8.375], [-1.941, 1.986, -8.371], [-9.705, 13.732, -8.315], [-5.892, 5.91, -8.339], [-9.902, 9.803, -8.251], [-5.91, 9.82, -8.266], [1.922, 1.99, -8.231], [-13.74, 11.783, -6.959], [-9.827, 7.839, -6.92], [-9.83, 11.787, -6.943], [-1.961, 7.861, -7.003], [-5.895, 7.842, -6.956], [1.949, 3.98, -6.96], [-1.964, 3.941, -7.005], [-11.791, 11.792, -5.61], [-7.861, 7.862, -5.61], [-7.861, 11.792, -5.61], [-3.93, 3.931, -5.61], [-3.93, 7.862, -5.61], [0.0, 0.0, -5.61], [0.0, 3.931, -5.61], [-11.791, 13.758, -4.171], [-7.861, 9.827, -4.171], [-11.791, 9.827, -4.171], [-3.93, 5.896, -4.171], [-3.93, 9.827, -4.171], [0.0, 1.965, -4.171], [0.0, 5.896, -4.171], [-13.756, 13.758, -2.731], [-9.826, 9.827, -2.731], [-9.826, 13.758, -2.731], [-5.896, 5.896, -2.731], [-5.896, 9.827, -2.731], [-1.965, 1.965, -2.731], [-1.965, 5.896, -2.731], [-13.756, 11.792, -1.39], [-9.826, 7.862, -1.39], [-9.826, 11.792, -1.39], [-1.965, 7.862, -1.39], [-5.896, 7.862, -1.39], [1.965, 3.931, -1.39], [-1.965, 3.931, -1.39], [-11.791, 11.792, -0.048], [-7.861, 7.862, -0.048], [-7.861, 11.792, -0.048], [-3.93, 3.931, -0.048], [-3.93, 7.862, -0.048], [0.0, 0.0, -0.048], [0.0, 3.931, -0.048], [-11.791, 13.758, 1.39], [-7.861, 9.827, 1.39], [-11.791, 9.827, 1.39], [-3.93, 5.896, 1.39], [-3.93, 9.827, 1.39], [0.0, 1.965, 1.39], [0.0, 5.896, 1.39], [-13.756, 13.758, 2.83], [-9.826, 9.827, 2.83], [-9.826, 13.758, 2.83], [-5.896, 5.896, 2.83], [-5.896, 9.827, 2.83], [-1.965, 1.965, 2.83], [-1.965, 5.896, 2.83], [-13.756, 11.792, 4.172], [-9.826, 7.862, 4.172], [-9.826, 11.792, 4.172], [-1.965, 7.862, 4.172], [-5.896, 7.862, 4.172], [1.965, 3.931, 4.172], [-1.965, 3.931, 4.172], [-11.791, 11.792, 5.513], [-7.861, 7.862, 5.513], [-7.861, 11.792, 5.513], [-3.93, 3.931, 5.513], [-3.93, 7.862, 5.513], [0.0, 0.0, 5.513], [0.0, 3.931, 5.513], [-11.769, 13.764, 6.93], [-7.843, 9.809, 6.919], [-11.862, 9.847, 6.871], [-4.037, 5.892, 7.099], [-3.916, 9.794, 7.003], [0.047, 1.95, 7.0], [0.06, 5.93, 6.989], [-1.947, 5.61, 8.288], [-9.881, 9.882, 8.2], [-13.652, 13.687, 8.407], [-9.842, 13.781, 8.37], [-5.914, 9.774, 8.404], [-1.888, 2.098, 8.475], [-6.053, 5.839, 8.67], [-10.118, 7.925, 9.462], [-9.9, 11.806, 9.581], [2.052, 3.947, 9.671], [-1.568, 4.045, 9.97], [-13.211, 11.505, 9.985], [-6.108, 8.221, 10.251], [-8.059, 11.946, 11.002], [-6.157, 6.033, 11.071], [-11.843, 15.356, 11.196], [-13.891, 13.568, 11.257], [-9.017, 8.804, 11.232], [0.29, 3.759, 11.305], [-4.157, 8.436, 11.446], [-11.179, 11.008, 11.452], [-4.586, 4.36, 11.491], [-1.998, 1.721, 11.796], [-2.302, 4.202, 12.2], [-6.882, 8.646, 12.442], [-13.57, 11.24, 12.447], [-0.447, 6.133, 12.524], [-11.629, 13.218, 12.576], [-8.898, 6.689, 12.61], [-8.889, 10.616, 13.007], [0.196, 1.435, 13.102], [-4.23, 6.016, 13.09], [-2.304, 7.968, 13.097], [-10.851, 8.692, 13.077], [2.208, 3.363, 13.256], [-9.403, 13.057, 14.065], [-0.238, 3.9, 14.107], [-6.735, 6.532, 14.038], [-11.332, 11.064, 14.139], [-4.758, 8.418, 14.154], [-2.177, 1.9, 14.292], [-6.646, 10.34, 14.571], [-4.005, 3.811, 14.664], [-2.079, 5.74, 14.623], [-13.251, 12.956, 14.701], [-11.249, 14.952, 14.684], [-8.607, 8.427, 14.614], [-2.536, 8.207, 15.748], [0.052, 1.662, 15.81], [-9.119, 10.835, 15.727], [-4.49, 6.244, 15.756], [2.037, 3.62, 15.861], [-11.074, 8.859, 15.765], [0.128, 5.482, 16.338], [-12.958, 10.72, 16.304], [-6.397, 8.11, 16.234], [-1.808, 3.556, 16.325], [-10.991, 12.717, 16.294], [-4.42, 10.099, 16.224], [-2.3, 6.008, 17.353], [-11.463, 15.163, 17.417], [-8.854, 8.616, 17.303], [-4.258, 4.015, 17.363], [-13.428, 13.166, 17.416], [-6.876, 10.558, 17.307], [-4.173, 7.883, 17.875], [-1.56, 1.333, 17.978], [-10.748, 10.5, 17.91], [-6.142, 5.911, 17.866], [0.408, 3.274, 17.968], [-8.773, 12.439, 17.895], [-4.66, 10.315, 18.905], [-2.047, 3.804, 19.006], [-11.202, 12.946, 19.037], [-6.611, 8.35, 18.91], [-0.092, 5.747, 19.019], [-13.189, 10.941, 19.044]]}, "structure_relaxed_in_r2scan": {"lattice_angstrom": [[3.93, 3.931, 0.0], [-15.722, 11.792, 0.0], [-2.107, 3.717, 36.247]], "species": ["Ir", "Ir", "Ir", "Ir", "Ir", "Ir", "Ir", "Ir", "Mo", "Ir", "Mo", "Mo", "Mo", "Ir", "Ir", "Ir", "Mo", "Mo", "Ir", "Ir", "Ir", "Ir", "Ir", "Ir", "Ir", "Ir", "Ir", "Ir", "Ir", "Ir", "P", "P", "Ga", "P", "P", "P", "P", "Ga", "Ga", "Ga", "Ga", "Ga", "Ga", "Ga", "As", "As", "As", "As", "As", "As", "As", "Ga", "Ga", "Ga", "Ga", "Ga", "Ga", "Ga", "P", "P", "P", "P", "P", "P", "P", "Ga", "Ga", "Ga", "Ga", "Ga", "Ga", "Ga", "As", "As", "As", "As", "As", "As", "As", "Ga", "Ga", "Ga", "Ga", "Ga", "Ga", "Ga", "P", "P", "P", "P", "P", "P", "P", "Ga", "Ga", "Ga", "Ga", "Ga", "Ga", "Ga", "As", "As", "As", "As", "As", "As", "As", "Ga", "Ga", "Ga", "Ga", "Ga", "Ga", "Ga", "P", "P", "P", "P", "P", "P", "P", "Ga", "Ga", "Ga", "Ga", "Ga", "Ga", "Ga", "As", "As", "As", "As", "As", "As", "As", "Ga", "Ga", "Ga", "Ga", "Ga", "Ga", "Ga", "P", "P", "P", "P", "P", "P", "Ga", "Ir", "Ga", "Ga", "Ga", "Ir", "Ga", "Mo", "P", "Ga", "Ir", "Ir", "Ir", "Ir", "Ir", "Ir", "Ir", "Ir", "Ir", "Ir", "Ir", "Ir", "Mo", "Mo", "Mo", "Ir", "Ir", "Ir", "Mo", "Mo", "Ir", "Mo", "Ir", "Ir", "Ir", "Ir", "Ir", "Ir", "Ir", "Ir", "Ir", "Ir", "Ir", "Ir", "Ir", "Ir", "Mo", "Mo", "Mo", "Ir", "Ir", "Ir", "Ir", "Ir", "Ir", "Mo", "Mo", "Mo", "Ir", "Ir", "Ir", "Ir", "Ir", "Ir"], "cartesian_positions_angstrom": [[-1.814, 1.906, -16.864], [-4.45, 8.416, -16.844], [-6.376, 6.461, -16.846], [0.157, 3.861, -16.812], [-10.962, 11.034, -16.766], [-8.978, 12.997, -16.723], [-13.434, 11.509, -15.734], [-0.293, 6.283, -15.714], [-11.427, 13.509, -15.666], [-6.871, 8.866, -15.67], [-2.287, 4.318, -15.69], [-8.783, 6.895, -15.635], [-2.201, 8.141, -15.32], [2.372, 3.669, -15.256], [-4.168, 6.199, -15.269], [-10.702, 8.807, -15.188], [0.405, 1.682, -15.148], [-8.686, 10.748, -15.111], [-4.568, 8.585, -14.149], [-2.035, 2.16, -14.134], [-6.573, 6.62, -14.105], [-11.211, 11.276, -14.073], [0.006, 4.132, -13.91], [-9.288, 13.321, -13.92], [-13.133, 13.265, -13.715], [-2.011, 5.994, -13.698], [-4.045, 4.022, -13.621], [-6.488, 10.462, -13.546], [-11.235, 15.29, -13.556], [-8.456, 8.528, -13.462], [-2.281, 8.56, -12.89], [2.094, 3.539, -12.859], [-10.818, 8.95, -12.665], [-1.91, 3.897, -12.578], [-6.195, 8.326, -12.491], [-13.121, 11.336, -12.51], [-9.996, 11.94, -12.232], [-8.195, 10.618, -11.768], [0.158, 3.961, -11.291], [-4.005, 7.919, -11.358], [-11.888, 15.697, -11.194], [-3.912, 3.923, -11.158], [-8.141, 7.808, -11.058], [-11.736, 11.777, -10.648], [-11.682, 9.536, -9.809], [0.04, 1.985, -9.829], [-3.946, 5.953, -9.852], [0.024, 5.878, -9.789], [-3.974, 9.753, -9.754], [-7.895, 9.732, -9.558], [-11.827, 13.879, -9.571], [-1.977, 5.913, -8.351], [-1.937, 1.998, -8.344], [-9.73, 13.736, -8.325], [-5.89, 5.92, -8.347], [-9.878, 9.796, -8.225], [-5.881, 9.806, -8.248], [1.915, 1.987, -8.22], [-13.746, 11.779, -6.952], [-9.822, 7.833, -6.907], [-9.833, 11.792, -6.937], [-1.958, 7.874, -6.992], [-5.893, 7.838, -6.942], [1.952, 3.979, -6.948], [-1.97, 3.951, -6.984], [-11.791, 11.792, -5.61], [-7.861, 7.862, -5.61], [-7.861, 11.792, -5.61], [-3.93, 3.931, -5.61], [-3.93, 7.862, -5.61], [0.0, 0.0, -5.61], [0.0, 3.931, -5.61], [-11.791, 13.758, -4.171], [-7.861, 9.827, -4.171], [-11.791, 9.827, -4.171], [-3.93, 5.896, -4.171], [-3.93, 9.827, -4.171], [0.0, 1.965, -4.171], [0.0, 5.896, -4.171], [-13.756, 13.758, -2.731], [-9.826, 9.827, -2.731], [-9.826, 13.758, -2.731], [-5.896, 5.896, -2.731], [-5.896, 9.827, -2.731], [-1.965, 1.965, -2.731], [-1.965, 5.896, -2.731], [-13.756, 11.792, -1.39], [-9.826, 7.862, -1.39], [-9.826, 11.792, -1.39], [-1.965, 7.862, -1.39], [-5.896, 7.862, -1.39], [1.965, 3.931, -1.39], [-1.965, 3.931, -1.39], [-11.791, 11.792, -0.048], [-7.861, 7.862, -0.048], [-7.861, 11.792, -0.048], [-3.93, 3.931, -0.048], [-3.93, 7.862, -0.048], [0.0, 0.0, -0.048], [0.0, 3.931, -0.048], [-11.791, 13.758, 1.39], [-7.861, 9.827, 1.39], [-11.791, 9.827, 1.39], [-3.93, 5.896, 1.39], [-3.93, 9.827, 1.39], [0.0, 1.965, 1.39], [0.0, 5.896, 1.39], [-13.756, 13.758, 2.83], [-9.826, 9.827, 2.83], [-9.826, 13.758, 2.83], [-5.896, 5.896, 2.83], [-5.896, 9.827, 2.83], [-1.965, 1.965, 2.83], [-1.965, 5.896, 2.83], [-13.756, 11.792, 4.172], [-9.826, 7.862, 4.172], [-9.826, 11.792, 4.172], [-1.965, 7.862, 4.172], [-5.896, 7.862, 4.172], [1.965, 3.931, 4.172], [-1.965, 3.931, 4.172], [-11.791, 11.792, 5.513], [-7.861, 7.862, 5.513], [-7.861, 11.792, 5.513], [-3.93, 3.931, 5.513], [-3.93, 7.862, 5.513], [0.0, 0.0, 5.513], [0.0, 3.931, 5.513], [-11.876, 13.767, 6.964], [-7.818, 9.799, 6.903], [-11.884, 9.832, 6.87], [-4.012, 5.894, 7.059], [-3.908, 9.788, 6.992], [0.034, 1.989, 6.985], [0.07, 5.936, 6.977], [-1.93, 5.673, 8.29], [-9.868, 9.725, 8.15], [-13.774, 13.771, 8.54], [-9.906, 13.578, 8.314], [-5.896, 9.677, 8.414], [-1.882, 2.234, 8.482], [-5.993, 5.756, 8.626], [-10.067, 7.823, 9.425], [-9.872, 11.611, 9.544], [2.079, 4.11, 9.659], [-1.51, 4.154, 9.976], [-12.987, 10.794, 10.207], [-5.984, 8.196, 10.31], [-8.025, 11.983, 10.925], [-6.005, 5.994, 11.008], [-11.848, 15.334, 11.174], [-13.832, 13.422, 11.058], [-9.023, 8.732, 11.228], [0.327, 3.764, 11.3], [-4.063, 8.56, 11.456], [-11.106, 10.879, 11.47], [-4.52, 4.294, 11.517], [-1.91, 1.756, 11.724], [-2.254, 4.215, 12.172], [-6.913, 8.583, 12.435], [-13.556, 11.201, 12.483], [-0.383, 6.122, 12.527], [-11.63, 13.186, 12.561], [-8.959, 6.672, 12.653], [-8.864, 10.561, 13.01], [0.257, 1.402, 13.037], [-4.191, 5.999, 13.103], [-2.284, 7.95, 13.098], [-10.857, 8.655, 13.071], [2.215, 3.332, 13.197], [-9.388, 12.989, 14.006], [-0.202, 3.841, 14.052], [-6.718, 6.488, 13.997], [-11.325, 11.019, 14.132], [-4.735, 8.393, 14.145], [-2.138, 1.866, 14.245], [-6.658, 10.276, 14.566], [-3.95, 3.796, 14.607], [-2.036, 5.728, 14.61], [-13.229, 12.926, 14.632], [-11.242, 14.91, 14.634], [-8.62, 8.409, 14.615], [-2.524, 8.173, 15.738], [0.07, 1.62, 15.764], [-9.11, 10.785, 15.728], [-4.464, 6.202, 15.739], [2.063, 3.581, 15.813], [-11.075, 8.818, 15.764], [0.153, 5.444, 16.28], [-12.949, 10.68, 16.26], [-6.388, 8.046, 16.192], [-1.777, 3.512, 16.273], [-10.979, 12.675, 16.239], [-4.405, 10.062, 16.192], [-2.271, 5.959, 17.304], [-11.445, 15.11, 17.345], [-8.837, 8.557, 17.271], [-4.208, 3.95, 17.299], [-13.397, 13.102, 17.347], [-6.842, 10.492, 17.27], [-4.165, 7.835, 17.83], [-1.55, 1.293, 17.915], [-10.752, 10.475, 17.881], [-6.131, 5.87, 17.85], [0.435, 3.23, 17.887], [-8.756, 12.391, 17.841], [-4.648, 10.247, 18.871], [-2.012, 3.756, 18.938], [-11.174, 12.902, 18.984], [-6.584, 8.31, 18.87], [-0.07, 5.68, 18.966], [-13.176, 10.902, 18.982]]}}, {"contact_face": "(0001)", "contact_strains_percent": [1.0, -2.8], "area_angstrom2": 77.2, "formula": "As25Ga45Ir55Mo18P25", "electron_barrier_eV": 0.95, "hole_barrier_eV": 0.86, "interface_energy_J_per_m2": 1.52, "k_mesh": [6, 2, 1], "largest_force_eV_per_angstrom": 0.038, "relaxation_settled": true, "thickest_mixed_layer_angstrom": 0.4, "contact_atoms": 73, "contact_atoms_over_3.6_angstrom_from_the_semiconductors": 48, "structure_from_the_learned_potential": {"lattice_angstrom": [[3.93, 3.931, 0.0], [-11.791, 7.861, 0.0], [1.703, -1.883, 40.087]], "species": ["Mo", "Mo", "Ir", "Mo", "Ir", "Ir", "Ir", "Ir", "Ir", "Ir", "Ir", "Ir", "Mo", "Ir", "Ir", "Ir", "Ir", "Ir", "Ir", "Ir", "Mo", "Mo", "Ir", "Ir", "P", "P", "P", "P", "P", "Ir", "Ga", "Ga", "Ga", "Ga", "Ga", "As", "As", "As", "As", "As", "Ga", "Ga", "Ga", "Ga", "Ga", "P", "P", "P", "P", "P", "Ga", "Ga", "Ga", "Ga", "Ga", "As", "As", "As", "As", "As", "Ga", "Ga", "Ga", "Ga", "Ga", "P", "P", "P", "P", "P", "Ga", "Ga", "Ga", "Ga", "Ga", "As", "As", "As", "As", "As", "Ga", "Ga", "Ga", "Ga", "Ga", "P", "P", "P", "P", "P", "Ga", "Ga", "Ga", "Ga", "Ga", "As", "As", "As", "As", "As", "Ga", "Ga", "Ga", "Ga", "Ga", "P", "P", "P", "P", "P", "Ga", "Ga", "Ga", "Ga", "Ga", "As", "As", "As", "As", "As", "Ir", "Mo", "Ir", "Ir", "Ir", "Ir", "Ir", "Mo", "Ir", "Mo", "Ir", "Ir", "Ir", "Ir", "Ir", "Ir", "Ir", "Ir", "Ir", "Ir", "Mo", "Mo", "Mo", "Ir", "Ir", "Ir", "Ir", "Ir", "Ir", "Ir", "Mo", "Mo", "Mo", "Ir", "Ir", "Ir", "Mo", "Mo", "Mo", "Ir", "Ir", "Ir", "Ir", "Ir", "Ir", "Ir", "Ir", "Ir"], "cartesian_positions_angstrom": [[-6.573, 6.649, -16.617], [-1.294, 5.362, -16.642], [-0.669, 2.704, -16.712], [-0.008, 0.117, -16.635], [1.332, 4.728, -16.699], [1.966, 2.081, -16.683], [-3.301, 3.362, -16.661], [-9.178, 7.339, -16.624], [-7.192, 9.272, -16.627], [-5.917, 4.003, -16.596], [-4.588, 8.624, -16.578], [-3.911, 5.978, -16.574], [0.801, 3.176, -14.611], [-1.773, 3.78, -14.541], [-8.286, 10.388, -14.49], [-5.103, 7.045, -14.453], [-7.045, 5.133, -14.425], [-7.658, 7.727, -14.43], [-10.265, 8.512, -14.44], [0.178, 5.767, -14.448], [-4.394, 4.429, -14.425], [-5.733, 9.735, -14.331], [-1.137, 1.188, -14.362], [-2.481, 6.394, -14.246], [2.53, 3.463, -12.63], [-2.537, 4.723, -12.613], [-5.936, 8.081, -12.559], [-2.255, 8.0, -12.567], [-9.794, 7.515, -12.435], [0.683, 2.122, -12.266], [-0.15, 4.477, -12.215], [-7.842, 7.846, -11.175], [-4.246, 4.05, -11.138], [-4.089, 7.924, -11.054], [-11.65, 7.762, -10.881], [-0.019, 5.844, -10.016], [0.081, 2.124, -9.826], [-7.857, 5.941, -9.652], [-4.022, 5.949, -9.666], [-7.854, 9.706, -9.596], [-1.987, 1.985, -8.482], [-1.922, 5.851, -8.405], [1.929, 1.972, -8.251], [-5.88, 9.827, -8.222], [-5.922, 5.89, -8.195], [-9.836, 7.869, -6.92], [-5.888, 3.87, -6.972], [-5.893, 7.861, -6.902], [1.966, 3.984, -6.996], [-1.966, 3.908, -7.019], [-7.861, 7.862, -5.61], [-3.93, 3.931, -5.61], [-3.93, 7.862, -5.61], [0.0, 0.0, -5.61], [0.0, 3.931, -5.61], [-7.861, 9.827, -4.171], [-3.93, 5.896, -4.171], [-7.861, 5.896, -4.171], [0.0, 1.965, -4.171], [0.0, 5.896, -4.171], [-9.826, 9.827, -2.731], [-5.896, 5.896, -2.731], [-5.896, 9.827, -2.731], [-1.965, 1.965, -2.731], [-1.965, 5.896, -2.731], [-9.826, 7.862, -1.39], [-5.896, 3.931, -1.39], [-5.896, 7.862, -1.39], [1.965, 3.931, -1.39], [-1.965, 3.931, -1.39], [-7.861, 7.862, -0.048], [-3.93, 3.931, -0.048], [-3.93, 7.862, -0.048], [0.0, 0.0, -0.048], [0.0, 3.931, -0.048], [-7.861, 9.827, 1.39], [-3.93, 5.896, 1.39], [-7.861, 5.896, 1.39], [0.0, 1.965, 1.39], [0.0, 5.896, 1.39], [-9.826, 9.827, 2.83], [-5.896, 5.896, 2.83], [-5.896, 9.827, 2.83], [-1.965, 1.965, 2.83], [-1.965, 5.896, 2.83], [-9.826, 7.862, 4.172], [-5.896, 3.931, 4.172], [-5.896, 7.862, 4.172], [1.965, 3.931, 4.172], [-1.965, 3.931, 4.172], [-7.861, 7.862, 5.513], [-3.93, 3.931, 5.513], [-3.93, 7.862, 5.513], [0.0, 0.0, 5.513], [0.0, 3.931, 5.513], [-7.866, 9.827, 6.929], [-3.907, 5.894, 6.983], [-7.852, 5.879, 6.95], [-0.03, 1.97, 6.955], [0.001, 5.908, 6.973], [-9.836, 9.822, 8.334], [-5.905, 9.812, 8.349], [-5.891, 5.853, 8.392], [-1.976, 2.001, 8.426], [-1.937, 5.928, 8.443], [-5.977, 7.838, 9.681], [-9.814, 7.86, 9.671], [1.958, 3.899, 9.7], [-1.93, 3.978, 9.819], [-5.862, 3.943, 9.85], [-7.847, 11.717, 10.966], [-4.036, 7.918, 10.998], [-7.907, 7.839, 11.098], [0.067, 3.881, 11.144], [-3.857, 4.025, 11.264], [-8.305, 5.879, 12.505], [0.521, 5.842, 12.545], [-7.772, 9.825, 12.542], [0.059, 1.8, 12.575], [-4.085, 6.143, 12.676], [-1.654, 1.468, 14.298], [-6.13, 9.966, 14.466], [-5.461, 7.353, 14.612], [-10.739, 8.667, 14.578], [-8.828, 10.624, 14.592], [-8.153, 8.038, 14.617], [-2.837, 6.726, 14.674], [0.345, 3.463, 14.644], [-7.391, 5.414, 14.667], [-4.866, 4.726, 14.716], [-2.252, 4.069, 14.713], [-0.296, 6.065, 14.734], [-6.584, 8.49, 16.728], [1.913, 3.944, 16.725], [-0.072, 1.936, 16.737], [-7.261, 11.111, 16.727], [-5.938, 5.868, 16.829], [-8.548, 6.534, 16.788], [-3.338, 5.219, 16.859], [-0.72, 4.552, 16.853], [-9.224, 9.139, 16.762], [-3.979, 7.831, 16.818], [-2.658, 2.598, 16.814], [-1.376, 7.169, 16.886], [-8.781, 10.677, 18.969], [-7.474, 5.436, 19.02], [-2.236, 4.114, 19.056], [-8.108, 8.055, 18.993], [-2.887, 6.735, 19.067], [-1.566, 1.491, 19.005], [0.398, 3.459, 19.008], [-6.158, 10.018, 18.98], [-4.851, 4.78, 19.078], [-10.751, 8.702, 18.98], [-5.507, 7.406, 19.026], [-0.262, 6.082, 19.054], [-9.21, 9.154, 21.179], [-3.975, 7.842, 21.257], [-2.673, 2.592, 21.246], [-0.047, 1.94, 21.205], [-6.589, 8.493, 21.222], [-1.364, 7.167, 21.269], [-0.714, 4.554, 21.248], [-7.254, 11.11, 21.182], [-5.953, 5.874, 21.246], [1.914, 3.904, 21.204], [-8.568, 6.523, 21.222], [-3.323, 5.21, 21.281]]}, "structure_relaxed_in_r2scan": {"lattice_angstrom": [[3.93, 3.931, 0.0], [-11.791, 7.861, 0.0], [1.774, -1.891, 40.036]], "species": ["Mo", "Mo", "Ir", "Mo", "Ir", "Ir", "Ir", "Ir", "Ir", "Ir", "Ir", "Ir", "Mo", "Ir", "Ir", "Ir", "Ir", "Ir", "Ir", "Ir", "Mo", "Mo", "Ir", "Ir", "P", "P", "P", "P", "P", "Ir", "Ga", "Ga", "Ga", "Ga", "Ga", "As", "As", "As", "As", "As", "Ga", "Ga", "Ga", "Ga", "Ga", "P", "P", "P", "P", "P", "Ga", "Ga", "Ga", "Ga", "Ga", "As", "As", "As", "As", "As", "Ga", "Ga", "Ga", "Ga", "Ga", "P", "P", "P", "P", "P", "Ga", "Ga", "Ga", "Ga", "Ga", "As", "As", "As", "As", "As", "Ga", "Ga", "Ga", "Ga", "Ga", "P", "P", "P", "P", "P", "Ga", "Ga", "Ga", "Ga", "Ga", "As", "As", "As", "As", "As", "Ga", "Ga", "Ga", "Ga", "Ga", "P", "P", "P", "P", "P", "Ga", "Ga", "Ga", "Ga", "Ga", "As", "As", "As", "As", "As", "Ir", "Mo", "Ir", "Ir", "Ir", "Ir", "Ir", "Mo", "Ir", "Mo", "Ir", "Ir", "Ir", "Ir", "Ir", "Ir", "Ir", "Ir", "Ir", "Ir", "Mo", "Mo", "Mo", "Ir", "Ir", "Ir", "Ir", "Ir", "Ir", "Ir", "Mo", "Mo", "Mo", "Ir", "Ir", "Ir", "Mo", "Mo", "Mo", "Ir", "Ir", "Ir", "Ir", "Ir", "Ir", "Ir", "Ir", "Ir"], "cartesian_positions_angstrom": [[-6.66, 6.614, -16.583], [-1.38, 5.331, -16.61], [-0.724, 2.673, -16.671], [-0.064, 0.094, -16.597], [1.263, 4.701, -16.68], [1.889, 2.057, -16.654], [-3.372, 3.332, -16.622], [-9.241, 7.318, -16.626], [-7.271, 9.234, -16.622], [-5.972, 3.987, -16.602], [-4.652, 8.591, -16.583], [-3.989, 5.952, -16.554], [0.748, 3.16, -14.575], [-1.853, 3.754, -14.528], [-8.347, 10.367, -14.491], [-5.18, 7.035, -14.465], [-7.108, 5.101, -14.432], [-7.74, 7.68, -14.444], [-10.326, 8.48, -14.415], [0.122, 5.725, -14.434], [-4.448, 4.407, -14.356], [-5.802, 9.676, -14.22], [-1.216, 1.132, -14.317], [-2.546, 6.358, -14.24], [2.518, 3.378, -12.598], [-2.563, 4.726, -12.584], [-5.902, 8.009, -12.482], [-2.303, 7.978, -12.563], [-9.775, 7.454, -12.434], [0.631, 2.113, -12.231], [-0.182, 4.495, -12.2], [-7.843, 7.831, -11.182], [-4.291, 4.044, -11.144], [-4.087, 7.922, -10.999], [-11.63, 7.757, -10.893], [-0.025, 5.842, -10.004], [0.063, 2.102, -9.807], [-7.844, 5.95, -9.622], [-4.017, 5.929, -9.647], [-7.841, 9.706, -9.599], [-1.998, 1.993, -8.456], [-1.92, 5.85, -8.386], [1.926, 1.988, -8.256], [-5.876, 9.83, -8.207], [-5.911, 5.895, -8.173], [-9.833, 7.88, -6.92], [-5.889, 3.873, -6.958], [-5.891, 7.868, -6.891], [1.969, 3.987, -6.984], [-1.964, 3.91, -7.001], [-7.861, 7.862, -5.61], [-3.93, 3.931, -5.61], [-3.93, 7.862, -5.61], [0.0, 0.0, -5.61], [0.0, 3.931, -5.61], [-7.861, 9.827, -4.171], [-3.93, 5.896, -4.171], [-7.861, 5.896, -4.171], [0.0, 1.965, -4.171], [0.0, 5.896, -4.171], [-9.826, 9.827, -2.731], [-5.896, 5.896, -2.731], [-5.896, 9.827, -2.731], [-1.965, 1.965, -2.731], [-1.965, 5.896, -2.731], [-9.826, 7.862, -1.39], [-5.896, 3.931, -1.39], [-5.896, 7.862, -1.39], [1.965, 3.931, -1.39], [-1.965, 3.931, -1.39], [-7.861, 7.862, -0.048], [-3.93, 3.931, -0.048], [-3.93, 7.862, -0.048], [0.0, 0.0, -0.048], [0.0, 3.931, -0.048], [-7.861, 9.827, 1.39], [-3.93, 5.896, 1.39], [-7.861, 5.896, 1.39], [0.0, 1.965, 1.39], [0.0, 5.896, 1.39], [-9.826, 9.827, 2.83], [-5.896, 5.896, 2.83], [-5.896, 9.827, 2.83], [-1.965, 1.965, 2.83], [-1.965, 5.896, 2.83], [-9.826, 7.862, 4.172], [-5.896, 3.931, 4.172], [-5.896, 7.862, 4.172], [1.965, 3.931, 4.172], [-1.965, 3.931, 4.172], [-7.861, 7.862, 5.513], [-3.93, 3.931, 5.513], [-3.93, 7.862, 5.513], [0.0, 0.0, 5.513], [0.0, 3.931, 5.513], [-7.859, 9.831, 6.922], [-3.906, 5.898, 6.974], [-7.853, 5.882, 6.943], [-0.032, 1.972, 6.955], [0.006, 5.911, 6.963], [-9.83, 9.825, 8.329], [-5.902, 9.812, 8.356], [-5.891, 5.868, 8.39], [-1.983, 2.013, 8.438], [-1.932, 5.934, 8.435], [-5.971, 7.844, 9.684], [-9.803, 7.868, 9.662], [1.951, 3.906, 9.69], [-1.933, 3.998, 9.82], [-5.862, 3.952, 9.826], [-7.844, 11.719, 10.932], [-4.018, 7.947, 10.982], [-7.906, 7.829, 11.115], [0.065, 3.883, 11.149], [-3.88, 4.021, 11.253], [-8.308, 5.87, 12.481], [0.554, 5.862, 12.514], [-7.827, 9.851, 12.496], [0.05, 1.779, 12.564], [-4.14, 6.172, 12.666], [-1.678, 1.43, 14.29], [-6.158, 9.95, 14.364], [-5.466, 7.329, 14.63], [-10.764, 8.657, 14.607], [-8.811, 10.584, 14.627], [-8.19, 8.005, 14.627], [-2.857, 6.682, 14.671], [0.35, 3.436, 14.649], [-7.422, 5.396, 14.675], [-4.886, 4.707, 14.696], [-2.254, 4.038, 14.696], [-0.307, 6.054, 14.708], [-6.602, 8.46, 16.732], [1.915, 3.912, 16.724], [-0.064, 1.932, 16.782], [-7.268, 11.093, 16.751], [-5.934, 5.84, 16.818], [-8.542, 6.51, 16.812], [-3.318, 5.18, 16.848], [-0.728, 4.52, 16.841], [-9.231, 9.094, 16.745], [-3.988, 7.807, 16.788], [-2.663, 2.552, 16.791], [-1.379, 7.153, 16.87], [-8.769, 10.652, 18.967], [-7.457, 5.408, 19.007], [-2.227, 4.08, 19.03], [-8.102, 8.022, 18.988], [-2.888, 6.693, 19.039], [-1.574, 1.452, 19.004], [0.402, 3.427, 18.994], [-6.159, 9.982, 18.951], [-4.851, 4.747, 19.048], [-10.752, 8.646, 18.988], [-5.502, 7.367, 19.021], [-0.262, 6.042, 19.036], [-9.213, 9.122, 21.17], [-3.976, 7.808, 21.247], [-2.676, 2.564, 21.238], [-0.056, 1.911, 21.186], [-6.592, 8.468, 21.196], [-1.383, 7.133, 21.226], [-0.723, 4.523, 21.217], [-7.259, 11.084, 21.177], [-5.959, 5.848, 21.216], [1.913, 3.885, 21.198], [-8.56, 6.505, 21.196], [-3.322, 5.187, 21.245]]}}], "notes_on_the_results": {"notes": ["in cell 2 the two interfaces together are rich in the semiconductor's anions, as the search could choose among a face's endings and add atoms; a real contact with fewer to draw on could have another barrier", "the search could add or remove atoms at the chemical potentials given, as if from a reservoir, and the interface energy includes what that gained; had the two crystals been their only source, with pure elements left over or the alloy's proportions shifted, the same cells would give 1.72 J/m², or less if those elements reacted in turn", "along (001) this ordered alloy is a stack of pure planes, and the search tried only three of each face's four endings, so which parent compound's layer meets the contact, and a surplus of up to a plane, may come from that limit or from only a slight preference"]}, "run_times": ["structure search with the learned potential PET-MAD, 4 runs (168 to 227 atoms): 1,064 to 1,230 s each on 16 vCPUs (AMD EPYC).", "r²SCAN relaxation in our DFT code (212 atoms): 1,179 s on 60 vCPUs (AMD EPYC).", "r²SCAN single point in our DFT code (212 atoms): 777 s on 60 vCPUs (AMD EPYC).", "r²SCAN relaxation in our DFT code (168 atoms): 1,112 s on 16 vCPUs (AMD EPYC).", "r²SCAN single point in our DFT code (168 atoms): 212 s on 60 vCPUs (AMD EPYC)."]}